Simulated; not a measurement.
{"step": "Al(CH3CH(CH2)CH3)2(CH2CHCH2)* → Al(CH3CH(CH2)CH3)(CH2CHCH2)* + CH3CH(CH2)CH3*", "abbreviations": {"CH3CH(CH2)CH3": "isobutyl, C4H9"}, "face": "CoAl(110)", "about": "Part of a network of reactions for the thermal atomic layer deposition of CoAl on itself. The slab was cut from the crystal at rev-vdW-DF2's lattice (a = 2.839 Å), and is 6.2 Å thick, with its lowest 50% of atoms held and Al and Co outermost. It's the face that NiAl and RhAl have lowest in rev-vdW-DF2, and its surface energy is 5% above that of CoAl's own lowest, (210), at the middle of the film's range of chemical potentials. In rev-vdW-DF2's tests of this slab with Cl, CO and an adatom, a finer k-mesh than the energies' moved an energy of adsorption by up to 0.02 eV (0.8%), a wider cell (where the site was the same) by 0.006 eV (0.3%), and more held layers by 0.04 eV (1.9%), where the percentages are of those energies' mean size. The clean slab has no moment in rev-vdW-DF2, but r²SCAN+rVV10 has a magnetic state that is 41 meV an atom lower, which isn't used.", "method": "Plane-wave PAW DFT in our DFT code. rev-vdW-DF2 made the structures and vibrations, from starts that learned potentials proposed, and r²SCAN+rVV10, optB88-vdW and RPBE are single points on those structures. optB88-vdW is close kin to rev-vdW-DF2, so their agreement shows little, and RPBE has no dispersion, so it binds large fragments too weakly. A star marks what is adsorbed. Each fragment is alone in its cell on a clean face, where a film that grows is crowded and rough. Energies are electronic, with no zero-point energy unless they say so. The slab is Al56Co56, with its lowest 56 atoms held, in a cell of 1.60 nm² by 25 Å, with a dipole correction. Its k-mesh is 2×2 shifted for structures and 2×2 shifted for energies, which are extrapolated from a Gaussian smearing of 0.2 eV. Each energy had a search for lower electronic states. rev-vdW-DF2's also tested for a magnet, and the other methods have spin only where it found one. Wavenumbers are with the slab held still, so by the reduced mass the stretch of a bond to one of its atoms is too low, by up to about half where that atom is much the lighter. Reactants and products are each at their lowest found, and apart, from runs that aren't among those timed here. Free molecules and solids were relaxed in rev-vdW-DF2 too, in cells and meshes of their own, and each method has one cutoff for them and the slab. Atoms count as bonded within 1.22 times the sum of their covalent radii plus 0.1 Å, and hollows of different stacking aren't told apart.", "search": "The learned potential PET-MAD began 18 scans and 40 guesses with the bonds half made, and refined the lowest, which it also tried at 24 other places. Another learned potential climbed from 32 copies of the lowest tops. A second search began from a low pose of Al(CH3CH(CH2)CH3)2(CH2CHCH2)* that DFT had relaxed, and DFT also tried pulling that apart. DFT tried 4 of the lowest paths, and a lower one may exist. Moves between sites and conformers are taken to be faster than the step. One calculator jumped between all these structures, which is the likely cause of any warning on its trajectory's energy.", "known_errors": ["Against 15 barriers of small molecules on Ru, Rh, Ir and NiAl, derived from measurements (three are those of functionals that match molecular beams, one of them RPBE), the mean absolute error was 0.41 eV (46% of the mean size) in rev-vdW-DF2, 0.50 (55%) in r²SCAN+rVV10, 0.35 (39%) in optB88-vdW and 0.16 (18%) in RPBE. On average rev-vdW-DF2 put the 7 from the gas 0.56 eV (77%) too low, the 5 splittings on the surface 0.29 eV (31%) too low and the 3 recombinations 0.28 eV (22%) too high. In rev-vdW-DF2, 29 differences between them of over 0.2 eV (0.87 on average) were 58% off, and 86% had the right sign. So rev-vdW-DF2 missed our pass mark (0.2 eV and 25%, with differences under 50% off and 85% right in sign). RPBE met it. Trends between faces are barely tested. No measured case had a halogen, a precursor or a large ligand, or was on Mo or a silicide.", "In all 26 whole reactions that were checked against tabulated enthalpies (of metal halides, carbonyls and RuO₄), all four methods put the way from the gaseous precursor to the film too far uphill, by a mean 1.6 to 1.9 eV a molecule (47% to 57% of the mean size). Their spread doesn't show this error, and how it's shared among the steps is unknown.", "A random 162 steps were searched again on PET-MAD alone, about three times as hard and from another seed. In rev-vdW-DF2 its top was over 0.1 eV lower (about 14% of a typical barrier) in 24, and that much higher in 11. Only 10 of the lower ones were converged saddles that lead to the products, and those were at most 0.5 eV lower.", "As a test of the program alone, VASP made r²SCAN+rVV10 single points on the same structures for 1099 steps of smaller fragments without spin. Its barriers differed from our DFT code's by a mean 0.004 eV (0.6% of their mean size), and by at most 0.03."], "outcome": "The top is a saddle that was converged on DFT's forces, with a negative curvature along its mode. DFT relaxations from its two sides gave the structures before and after it. Those could stop at 0.05 eV/Å, so either may be a shelf and no true minimum.", "top_above_the_reactants_eV": {"rev-vdW-DF2": 0.36, "r²SCAN+rVV10": 0.24, "optB88-vdW": 0.43, "RPBE": 0.47, "range": "0.23 eV, 61% of their mean size (0.19 eV without RPBE)"}, "top_above_the_free_molecule_eV": {"rev-vdW-DF2": -2.79, "r²SCAN+rVV10": -3.21, "optB88-vdW": -2.62, "RPBE": -0.46, "range": "2.75 eV, 121% of their mean size (0.59 eV without RPBE)", "signs": "agree"}, "reaction_energy_eV": {"rev-vdW-DF2": -0.31, "r²SCAN+rVV10": -0.5, "optB88-vdW": -0.15, "RPBE": -0.51, "range": "0.36 eV, 98% of their mean size (0.35 eV without RPBE)", "signs": "agree"}, "rates": {"about": "By transition-state theory, at kT/h over the highest in free energy of the top and the two sides, with no tunnelling, diffusion or count of equivalent paths. Where two fragments meet, a constant is per site, and is to be multiplied by both coverages. The adsorbate's atoms vibrate harmonically on a rigid slab, with imaginary modes and those under 50 cm⁻¹ raised to that, which understates the entropy of what is loosely bound.", "°C": [200, 300, 400], "forward": {"rev-vdW-DF2_zero_point_change_to_the_top_eV": 0.0, "rev-vdW-DF2_prefactor_over_the_top_at_300_°C_per_s": "7.3e+11", "log10_rate_constant_per_s": {"rev-vdW-DF2": [8.0, 8.7, 9.2], "r²SCAN+rVV10": [9.4, 9.8, 10.1], "optB88-vdW": [7.3, 8.1, 8.7], "RPBE": [6.9, 7.8, 8.4], "range": [2.5, 2.0, 1.7], "range_without_RPBE": [2.1, 1.7, 1.4]}}, "backward": {"rev-vdW-DF2_zero_point_change_to_the_top_eV": 0.0, "rev-vdW-DF2_prefactor_over_the_top_at_300_°C_per_s": "5.1e+11", "log10_rate_constant_per_s": {"rev-vdW-DF2": [4.6, 5.9, 6.7], "r²SCAN+rVV10": [3.9, 5.3, 6.2], "optB88-vdW": [5.6, 6.6, 7.4], "RPBE": [1.4, 3.2, 4.4], "range": [4.2, 3.4, 3.0], "range_without_RPBE": [1.7, 1.3, 1.2]}}, "from_the_gas": {"about": "Of an ideal gas that is trapped at every collision, and then either leaves or takes this step, on 15 sites a nm².", "collisions_per_site_and_s_at_10_Pa": [6000.0, 5400.0, 5000.0], "log10_chance_per_collision": {"rev-vdW-DF2": [0.0, 0.0, 0.0], "r²SCAN+rVV10": [0.0, 0.0, 0.0], "optB88-vdW": [0.0, 0.0, 0.0], "RPBE": [-2.4, -3.3, -3.9], "range": [2.4, 3.3, 3.9], "range_without_RPBE": [0.0, 0.0, 0.0]}}}, "in_rev-vdW-DF2": {"apart": {"Al(CH3CH(CH2)CH3)2(CH2CHCH2)*": "Al to 2 Al and 2 Co; C to 1 Co (×3)", "Al(CH3CH(CH2)CH3)(CH2CHCH2)*": "Al to 2 Al and 2 Co; C to 1 Co (×3)", "CH3CH(CH2)CH3*": "C to 1 Al and 2 Co"}, "along_the_path": {"before": {"eV_against_the_top_on_the_structures_mesh": -0.38, "parting_Al1–C15_Å": 2.06, "bonded": "Al to 2 Al and 2 Co; C to 1 Co (×3)"}, "top": {"eV_against_the_top_on_the_structures_mesh": 0.0, "parting_Al1–C15_Å": 2.68, "bonded": "Al to 2 Al and 2 Co; C to 1 Al; H to 1 Co; C to 1 Co (×3)"}, "after": {"eV_against_the_top_on_the_structures_mesh": -0.49, "parting_Al1–C15_Å": 3.66, "bonded": "Al to 2 Al and 2 Co; C to 1 Al and 2 Co; H to 1 Co (×2); C to 1 Co (×4)"}}, "at_the_top": {"bonds_to_the_slab_Å": {"Al1–Co(s)": [2.33, 2.45], "Al1–Al(s)": [2.61, 2.88], "C15–Al(s)": [2.15], "H19–Co(s)": [1.81], "C28–Co(s)": [2.05], "C31–Co(s)": [2.08], "C33–Co(s)": [2.11]}, "own_bonds_Å": {"Al1–C2": 1.98, "C2–C5": 1.54, "C5–C7": 1.53, "C5–C11": 1.53, "C15–C18": 1.53, "C18–H19": 1.15, "C18–C20": 1.53, "C18–C24": 1.52, "C28–C31": 1.44, "Al1–C33": 2.42, "C31–C33": 1.49}, "bader_charge_e": -0.33, "bader_charges_e": {"Al1": 1.83, "C2": -0.67, "C5": 0.08, "C7": 0.03, "C11": 0.01, "C15": -0.64, "C18": 0.07, "C20": 0.02, "C24": 0.02, "C28": -0.21, "C31": -0.17, "C33": -0.35}, "work_function_eV": {"clean": 5.01, "with_it": 4.29}, "d_band_centre_of_the_bonded_atoms_when_clean_eV": -0.72, "largest_move_of_a_slab_atom_Å": 0.24, "wavenumbers_cm-1": "151i 39 47 70 78 96 98 109 121 131 143 149 169 178 198 217 237 241 253 273 307 320 356 366 376 383 400 420 449 469 495 515 635 658 681 750 799 805 853 893 898 904 924 925 936 938 948 979 994 1018 1031 1045 1086 1112 1136 1139 1153 1156 1162 1182 1195 1203 1300 1306 1307 1322 1342 1345 1348 1364 1365 1387 1408 1420 1421 1423 1428 1436 1437 1444 1447 1450 2376 2628 2838 2844 2850 2899 2908 2914 2917 2917 2924 2938 2951 2957 2963 2977 2980 2985 2991 2993 3000 3001 3041", "structure_Å": "Al1 0.00 0.00 1.81; C2 0.11 0.79 3.62; H3 -0.14 0.07 4.43; H4 1.18 1.04 3.76; C5 -0.73 2.07 3.79; H6 -0.53 2.74 2.92; C7 -0.33 2.84 5.05; H8 -0.52 2.23 5.95; H9 -0.90 3.78 5.15; H10 0.74 3.10 5.03; C11 -2.23 1.77 3.80; H12 -2.82 2.69 3.94; H13 -2.57 1.33 2.85; H14 -2.49 1.07 4.62; C15 1.22 -2.37 2.08; H16 0.60 -2.08 2.95; H17 0.86 -3.43 1.91; C18 2.69 -2.42 2.52; H19 3.39 -2.48 1.61; C20 3.01 -3.67 3.34; H21 4.08 -3.74 3.58; H22 2.72 -4.59 2.80; H23 2.44 -3.65 4.29; C24 3.13 -1.17 3.27; H25 2.93 -0.25 2.69; H26 2.58 -1.09 4.22; H27 4.20 -1.20 3.49; C28 -3.92 -3.04 1.93; H29 -4.95 -3.12 2.30; H30 -3.28 -3.84 2.32; C31 -3.34 -1.72 1.85; H32 -3.96 -0.89 2.20; C33 -1.87 -1.52 2.01; H34 -1.39 -2.48 2.27; H35 -1.71 -0.86 2.88; Al(s) 0.96 -1.68 0.05; Al(s) -1.44 1.65 -0.06; Co(s) -1.47 -0.86 0.04; Co(s) 0.89 0.81 -0.19; Co(s) 3.30 -2.52 -0.19; Co(s) -3.76 -2.47 -0.04"}}, "notes": ["Whatever has over nine atoms other than H is in a wider cell than the rest. Each energy is taken against its own cell's clean slab.", "No barrier was sought between the gas and its adsorbed state."], "doubts": ["Some of these results are doubtful; see the notes after them."], "notes_on_the_results": {"doubts": ["Al(CH3CH(CH2)CH3)2(CH2CHCH2)* had the program's warning on its electronic state: unconfirmed nonmagnetic state.", "Al(CH3CH(CH2)CH3)2(CH2CHCH2)* is 0.27 eV higher in rev-vdW-DF2 in the lowest pose found with no bond past the usual limit."]}, "run_times": ["a search for a fragment's poses with the learned potential PET-MAD (147 atoms): 1,492 s on 16 vCPUs (AMD EPYC).", "a search for a step's saddles with the learned potential PET-MAD, 2 runs (147 atoms): 1,882 to 2,209 s each on 16 vCPUs (AMD EPYC, Intel Xeon).", "rev-vdW-DF2 search for a saddle and its ends in our DFT code, with the learned potential PET-MAD choosing the steps, 6 runs (147 atoms): 383 to 5,857 s each on 16 vCPUs (AMD EPYC, Intel Xeon).", "rev-vdW-DF2 relaxation of a slab in our DFT code (112 atoms): 90 s on 16 vCPUs (AMD EPYC).", "rev-vdW-DF2 single point on a slab in our DFT code, with a search for lower electronic states, 3 runs (112 to 147 atoms): 39 to 1,310 s each on 16 vCPUs (AMD EPYC, Intel Xeon).", "r²SCAN+rVV10 single point on a slab in our DFT code, with a search for lower electronic states, 2 runs (112 to 147 atoms): 229 to 260 s each on 16 vCPUs (AMD EPYC).", "optB88-vdW single point on a slab in our DFT code, with a search for lower electronic states, 2 runs (112 to 147 atoms): 47 to 59 s each on 16 vCPUs (AMD EPYC).", "RPBE single point on a slab in our DFT code, with a search for lower electronic states, 2 runs (112 to 147 atoms): 37 to 43 s each on 16 vCPUs (AMD EPYC).", "searches for saddles and their ends with a learned potential, and not DFT (147 atoms): 25 s on one shared H100.", "rev-vdW-DF2 force constants of an adsorbate by finite differences in our DFT code, 6 runs (147 atoms): 737 to 2,808 s each on 16 vCPUs (AMD EPYC, Intel Xeon)."]}